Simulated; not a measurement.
{"formula": "K4Np3S8", "space_group": "R-3m", "property": "band gap", "method": {"name": "HSE06, without phonons or spin–orbit coupling", "program": "dft", "known_error": "We have no test on such magnets, and in our tests on four magnetic dioxides of actinides HSE06 missed the measured gap by 0.3 eV on average."}, "notes": ["Whether the gap is direct is judged in the zone of the magnetic cell, which is twice as large as the crystal's primitive cell and folds its bands.", "HSE06 with spin–orbit coupling isn't set up here for magnets.", "Spin–orbit coupling, which is left out, splits a partly filled f shell, and may change this gap markedly.", "The remaining notes are on the crystal's structure and ground state.", "A partly filled 5f shell has several states in r²SCAN, and a calculation can end in one that is up to 0.1 eV per atom above the lowest, with another gap and another ranking of the magnetic orders.", "The ground state's moments on neptunium are the spins alone, without the orbital moments that spin–orbit coupling brings. The real moments on neptunium, and their order, may be quite different, or they may vanish.", "r²SCAN puts the filled 5f levels of neptunium too high and the empty ones too low, so the real gap may be much wider than r²SCAN's.", "r²SCAN+rVV10 can choose the wrong magnetic order, or give one to a crystal that really has none."], "caution": "Some of these results are doubtful; see the notes after them.", "values": {"band_gap_eV": 2.52, "gap_type": "direct", "least_direct_gap_eV": 2.52, "band_gap_with_spin_orbit_eV": null}, "structure": {"cell": {"a": 8.235, "c": 23.112}, "sites": [["K", "3a", 0, 0, 0], ["K", "3b", 0, 0, 0.5], ["K", "6c", 0, 0, 0.3574], ["Np", "9d", 0.5, 0, 0.5], ["S", "6c", 0, 0, 0.2271], ["S", "18h", 0.1497, 0.8503, 0.1031]], "relaxed_in": "r²SCAN+rVV10", "starting_structure": "a calculated one from the Alexandria database"}, "ground_state": {"method": "r²SCAN+rVV10", "program": "dft", "energy_above_hull_meV_per_atom": 85, "band_gap_eV": 1.17, "magnetic_order": "antiferromagnetic"}, "notes_on_the_results": {"notes": ["HSE06's state is the lower of two that were found with the d or f orbitals filled differently, by 4 meV per atom."]}, "run_times": {"this_property": ["HSE06 single point with band energies, 2 runs (30 atoms, 8 k-points, bands at 4 k-points, spin-polarised): 27 to 38 min each on 32 vCPUs (Intel Xeon).", "PBEsol+U single point, 2 runs (30 atoms, 4 k-points, spin-polarised): 65 s to 5.3 min each on 4 vCPUs (Intel Xeon).", "PBEsol+U search for the lowest filling of the orbitals (30 atoms, 4 k-points, spin-polarised, light settings): 17 min on 4 vCPUs (Intel Xeon).", "Together these used 36 vCPU-hours."]}}